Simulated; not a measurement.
{"formula": "Ca2Au2Hg3", "space_group": "Cmmm", "property": "orbital make-up of the electronic states", "method": {"name": "r²SCAN, with Löwdin's projections of the states", "program": "our DFT code", "known_error": "In our tests on 61 crystals, our DFT code and VASP agreed within 0.05 eV on a centre and 1 point on a share nine times in ten, but another choice of orbitals often changes a share by 10 to 60% of itself, and typically moves a centre by 0.1 eV, or by 0.3 for an early metal's d and 0.7 for a metal's p."}, "notes": ["Our DFT code projects the states on free atoms' orbitals, made orthogonal by Löwdin's method, and our own script averages over energy, so counts and shares are approximate.", "A shell's centre is the mean energy of the middle 80% of its filled states, over all its element's atoms, and its marks are the means around their 10% and 90% points. Its count includes its share of the bonds, so a formally empty shell has one too.", "Energies are from the Fermi level, and states are counted down to −12 eV, or −17 for Hg 5d. A shell may have gaps between its marks, so its centre is a mean and needn't be a level. Weight in a distant band can pull a mark far out, and the centre too.", "Densities of states are of both spins, and are converged to about 5%, except beside narrow peaks and in dips. Those at the Fermi level are averaged over about 0.1 eV, so beside a steep edge they take in its tail.", "The empty d shell of Ca is projected on for the shares, and not for the counts.", "The d shell of Ca is wide enough to take in part of the neighbours' states, so its weight at the Fermi level can be too high.", "These states are calculated without spin–orbit coupling, which would split Au 5d and Hg 5d."], "caution": "Some of these results are doubtful; see the notes after them.", "structure": {"cell": {"a": 4.389, "b": 20.579, "c": 3.768}, "sites": [["Ca", "4i", 0, 0.1622, 0], ["Au", "4j", 0, 0.2909, 0.5], ["Hg", "2a", 0, 0, 0], ["Hg", "4j", 0, 0.4287, 0.5]], "relaxed_in": "r²SCAN", "starting_structure": "a calculated one from the Alexandria database"}, "values": {"filled_shells": {"Au 5d": {"electrons_per_atom": 9.8, "centre_eV": -4.83, "lower_mark_eV": -6.0, "upper_mark_eV": -3.7}, "Hg 5d": {"electrons_per_atom": 10.0, "centre_eV": -7.46, "lower_mark_eV": -8.2, "upper_mark_eV": -6.7}}, "states_at_the_fermi_level_per_eV_per_atom": 0.35, "mean_states_per_eV_per_atom_in_ranges_from_the_fermi_level": {"−1.5 to 0 eV": 0.3, "−0.3 to 0 eV": 0.32, "0 to 0.3 eV": 0.37, "0 to 1.5 eV": 0.49}, "shares_at_the_fermi_level_percent": {"Ca 3d": 27, "Au 5d": 3, "Hg 5d": 1, "the rest": 69}, "states_at_the_fermi_level_per_eV_per_atom_of_its_element": {"Ca 3d": 0.33, "Au 5d": 0.036, "Hg 5d": 0.008}}, "ground_state": {"method": "r²SCAN", "program": "our DFT code", "energy_above_hull_meV_per_atom": 12, "magnetic_order": "none"}, "notes_on_the_results": {"notes": ["Within 1.5 eV of the Fermi level the density of states, per eV and atom and averaged over about 0.1 eV, is highest (0.66) at +1.15 eV. Within 1.5 eV of the Fermi level it is lowest (0.21) at the lower end of that range.", "The rest of the states lies in shells that aren't named, such as most elements' outer s, or in no orbital, as between the atoms. At the Fermi level it is so large that the named shells are a poor description. Most metals' empty p shells aren't projected on, so their neighbours' counts and shares take in part of that weight."]}, "run_times": {"this_property": ["Our DFT code, r²SCAN single point with density of states, 2 runs (7 atoms, 640 k-points, 3,825-point k-mesh for the density of states): 34 to 39 s each on 16 vCPUs (Intel Xeon).", "Of these, the runs added for the analysis of the shells (methods run: r²SCAN) used 9.1 vCPU-minutes.", "Of these, the runs added for the analysis of the Fermi level (methods run: r²SCAN) used 10 vCPU-minutes.", "A calculation may also rest on runs that weren't added for it."]}}